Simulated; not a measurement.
{"formula": "Y2Ir3Ge4", "space_group": "Cmce", "property": "Mössbauer parameters", "of": {"nucleus": "193Ir"}, "method": {"name": "r²SCAN", "program": "dft", "known_error": "These runs use's own PAW data, which differ from the ground state's."}, "notes": ["Spin–orbit coupling is left out, which can move the gradients at and beside Ir. In our tests it moved some heavy elements' by next to nothing, and Bi's in Bi₂Se₃ by over half."], "values": {"sites": {"Ir1": {"isomer_shift_mm_per_s": -0.19, "quadrupole_splitting_mm_per_s": 2.37, "Vzz_1e21_V_per_m2": 14.7, "asymmetry": 0.53, "Vzz_axis": "at 88° to its shortest bond (to Ge)"}, "Ir2": {"isomer_shift_mm_per_s": -0.13, "quadrupole_splitting_mm_per_s": 3.1, "Vzz_1e21_V_per_m2": 19.8, "asymmetry": 0.27, "Vzz_axis": "at 90° to its shortest bond (to Ge)"}}, "mean_isomer_shift_mm_per_s": -0.15}, "structure": {"cell": {"a": 5.697, "b": 14.869, "c": 7.383}, "sites": [["Y", "8f", 0, 0.1105, 0.4093], ["Ir", "4a", 0, 0, 0], ["Ir", "8e", 0.25, 0.2736, 0.25], ["Ge", "8e", 0.25, 0.4411, 0.25], ["Ge", "8f", 0, 0.1817, 0.0296]], "relaxed_in": "r²SCAN", "starting_structure": "a calculated one from the Alexandria database"}, "ground_state": {"method": "r²SCAN", "program": "dft", "energy_above_hull_meV_per_atom": 58, "magnetic_order": "none"}, "notes_on_the_results": {"notes": ["The parameters are for atoms at rest. Velocities are for the γ ray of 73 keV. The splitting has the sign of eQVzz, for the ground level's tabulated quadrupole moment Q of +751 mb (Stone, IAEA, INDC(NDS)-0833, 2021). A site's number counts its element's sites in the structure's order.", "By Löwdin's projections in the DFT code, Ir1's d orbitals hold 8.08 electrons, and dxy + dx²−y² − (dxz + dyz)/2 − dz² is −0.03, with z along the axis of Vzz; Ir2's d orbitals hold 8.06 electrons, and dxy + dx²−y² − (dxz + dyz)/2 − dz² is −0.04, with z along the axis of Vzz. These counts move charge from anions to cations, so they compare only between sites with like neighbours, and to about 0.03 electron. A positive imbalance makes Vzz more positive, but uneven p orbitals, which aren't counted, often outweigh it.", "The isomer shift is against Ir metal, from the density at the nucleus by a straight line that is fitted to the measured shifts of 7 sites. So few sites make the known error itself unsure, and five of them are complex ions, which we calculated in salts of our own choice."]}, "run_times": {"this_property": ["r²SCAN single point with electric field gradients (18 atoms, 648 k-points): 2.9 min on 4 vCPUs (Intel Xeon).", "r²SCAN single point with electric field gradients on a coarser k-mesh as a check (18 atoms, 320 k-points): 93 s on 4 vCPUs (Intel Xeon).", "r²SCAN single point (18 atoms, 320 k-points): 33 s on 16 vCPUs (Intel Xeon).", "Together these used 26 vCPU-minutes."]}}